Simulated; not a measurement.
{"formula": "Li2Mg2Si4O11", "space_group": "P-1", "property": "electric field gradients and quadrupole couplings", "method": {"name": "r²SCAN", "program": "dft", "known_error": "In our tests on 74 crystals, 83 quadrupole couplings of various elements lay typically 10% from the measured ones, and within 25% four times in five, though small ones can be far off."}, "notes": ["The gradients are for atoms at rest. Vzz is the tensor's principal value of largest size. A coupling is the size of eQVzz/h, for the isotope's tabulated quadrupole moment Q (Stone, IAEA, INDC(NDS)-0833, 2021). A site's number counts its element's sites in the structure's order.", "The remaining notes are on the crystal's structure and ground state.", "The gap in r²SCAN is typically 20 to 30% too narrow, by our tests."], "caution": "Some of these results are doubtful; see the notes after them.", "structure": {"cell": {"a": 6.881, "b": 7.4, "c": 8.646, "alpha": 99.35, "beta": 101.11, "gamma": 104.73}, "sites": [["Li", "2i", 0.1077, 0.2912, 0.1949], ["Li", "2i", 0.3626, 0.749, 0.8452], ["Mg", "2i", 0.1304, 0.8814, 0.6011], ["Mg", "2i", 0.382, 0.1194, 0.3906], ["Si", "2i", 0.0202, 0.7243, 0.2251], ["Si", "2i", 0.2608, 0.1071, 0.9691], ["Si", "2i", 0.2676, 0.4754, 0.5934], ["Si", "2i", 0.4586, 0.7245, 0.2327], ["O", "2i", 0.0838, 0.9108, 0.3697], ["O", "2i", 0.1006, 0.2381, 0.9425], ["O", "2i", 0.1196, 0.4606, 0.7248], ["O", "2i", 0.1747, 0.3051, 0.4345], ["O", "2i", 0.1779, 0.9046, 0.8417], ["O", "2i", 0.2086, 0.6511, 0.181], ["O", "2i", 0.3188, 0.1149, 0.1569], ["O", "2i", 0.3164, 0.6954, 0.581], ["O", "2i", 0.4364, 0.0845, 0.627], ["O", "2i", 0.4757, 0.2408, 0.9342], ["O", "2i", 0.4806, 0.4537, 0.7043]], "relaxed_in": "r²SCAN", "starting_structure": "a calculated one from the Materials Project"}, "values": {"sites": {"Li1": {"Vzz_1e21_V_per_m2": 0.13, "asymmetry": 1.0, "isotope": "7Li", "quadrupole_coupling_size_MHz": 0.126, "highest_NQR_line_MHz": 0.073}, "Li2": {"Vzz_1e21_V_per_m2": 0.17, "asymmetry": 0.63, "isotope": "7Li", "quadrupole_coupling_size_MHz": 0.164, "highest_NQR_line_MHz": 0.087}, "Mg1": {"Vzz_1e21_V_per_m2": -2.21, "asymmetry": 0.77, "Vzz_axis": "towards a neighbouring O", "isotope": "25Mg", "quadrupole_coupling_size_MHz": 10.6, "highest_NQR_line_MHz": 2.92}, "Mg2": {"Vzz_1e21_V_per_m2": -1.91, "asymmetry": 0.95, "Vzz_axis": "towards a neighbouring O", "isotope": "25Mg", "quadrupole_coupling_size_MHz": 9.21, "highest_NQR_line_MHz": 2.45}, "Si1": {"Vzz_1e21_V_per_m2": -1.59, "asymmetry": 0.55}, "Si2": {"Vzz_1e21_V_per_m2": -4.26, "asymmetry": 0.72}, "Si3": {"Vzz_1e21_V_per_m2": -4.29, "asymmetry": 0.87}, "Si4": {"Vzz_1e21_V_per_m2": -1.59, "asymmetry": 0.82}, "O1": {"Vzz_1e21_V_per_m2": 4.36, "asymmetry": 0.62, "isotope": "17O", "quadrupole_coupling_size_MHz": 2.7, "highest_NQR_line_MHz": 0.76}, "O2": {"Vzz_1e21_V_per_m2": 7.34, "asymmetry": 0.67, "isotope": "17O", "quadrupole_coupling_size_MHz": 4.54, "highest_NQR_line_MHz": 1.27}, "O3": {"Vzz_1e21_V_per_m2": 7.21, "asymmetry": 0.58, "isotope": "17O", "quadrupole_coupling_size_MHz": 4.46, "highest_NQR_line_MHz": 1.27}, "O4": {"Vzz_1e21_V_per_m2": 4.4, "asymmetry": 0.76, "isotope": "17O", "quadrupole_coupling_size_MHz": 2.72, "highest_NQR_line_MHz": 0.749}, "O5": {"Vzz_1e21_V_per_m2": 4.98, "asymmetry": 0.19, "isotope": "17O", "quadrupole_coupling_size_MHz": 3.08, "highest_NQR_line_MHz": 0.919}, "O6": {"Vzz_1e21_V_per_m2": 7.62, "asymmetry": 0.61, "isotope": "17O", "quadrupole_coupling_size_MHz": 4.71, "highest_NQR_line_MHz": 1.33}, "O7": {"Vzz_1e21_V_per_m2": 4.88, "asymmetry": 0.42, "isotope": "17O", "quadrupole_coupling_size_MHz": 3.02, "highest_NQR_line_MHz": 0.878}, "O8": {"Vzz_1e21_V_per_m2": 4.27, "asymmetry": 0.6, "isotope": "17O", "quadrupole_coupling_size_MHz": 2.64, "highest_NQR_line_MHz": 0.746}, "O9": {"Vzz_1e21_V_per_m2": 3.98, "asymmetry": 0.62, "isotope": "17O", "quadrupole_coupling_size_MHz": 2.46, "highest_NQR_line_MHz": 0.694}, "O10": {"Vzz_1e21_V_per_m2": 7.47, "asymmetry": 0.56, "isotope": "17O", "quadrupole_coupling_size_MHz": 4.62, "highest_NQR_line_MHz": 1.32}, "O11": {"Vzz_1e21_V_per_m2": 7.81, "asymmetry": 0.33, "isotope": "17O", "quadrupole_coupling_size_MHz": 4.83, "highest_NQR_line_MHz": 1.42}}}, "ground_state": {"method": "r²SCAN", "program": "dft", "energy_above_hull_meV_per_atom": 13, "magnetic_order": "none"}, "notes_on_the_results": {"notes": ["Where the asymmetry is near 1, Vzz's sign and axis say little."]}, "run_times": {"this_property": ["r²SCAN single point with electric field gradients (38 atoms, 112 k-points): 13 s on 16 vCPUs (AMD EPYC)."]}}